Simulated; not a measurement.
{"material": "amorphous SiO₂/largely crystalline HfO₂ with an oxide layer of 75% Mg and 25% Ca", "family": "dipole layers between amorphous silica and largely crystalline hafnia", "design": {"dopant": "Mg", "codopant": "Ca", "share": 25}, "added_cations_1e14_per_cm2": {"Ca": 1.81, "Mg": 5.44}, "method": "Learned potentials made this structure. NEP89 quenched the two films, and PET-MAD relaxed them, and then, with every mass set to 25 u, melted the middle of the stack at 5000 K, held it at 3200 K for 4.5 ps, cooled it to 1400 K in 9 ps and then to 100 K, and relaxed it. r²SCAN at 500 eV (PAW, Γ point, dipole correction) then relaxed it for up to 12 steps, towards 0.12 eV/Å. Atoms tagged 0 stayed where the potentials put them, and those tagged 2 moved as one body. The undoped stacks' and crystalline oxides' values were calculated beforehand in the DFT code, with the same PAW files. A threshold shift is the vacuum step of a blank, which is the same stack with a layer of HfO₂, less this stack's.", "check_against_measurements": "This method missed its check: for six elements, differences between mean shifts were 0.32 V off, where 0.25 was allowed and predicting no change gives 0.44. That supports a large change's direction, and not its size. The other quantities are unchecked. No measured shift was compared for Ca.", "limits": "There is no silicon channel, gate metal or fixed charge, and the layer was put at the interface by hand. The potentials have no explicit long-range electrostatics. PET-MAD's energies favour large dipoles more than r²SCAN's do, so it probably exaggerates differences between layers. The slab's free faces can set its gap. The melt's height is fixed by an assumed volume for each oxide, which the added thickness mostly repeats.", "note": "This is one small glass. Its step scatters from glass to glass by 0.6 to 1.2 V, depending on the layer, so only the mean of many is a prediction. A state's shares are as the DFT code divides it among the atoms, and another division would give other shares.", "zero_of_the_shifts": "The blank only adds HfO₂ to HfO₂, which should shift nothing, yet its vacuum step lies 0.26 ± 0.05 V from that of the stack with no layer, for an unknown cause. So the zero of these shifts is unsure by about that much, and those from the blank were mostly more negative than the measured ones.", "threshold_shift_of_all_cells_V": {"mean": -0.391, "standard_error": 0.074, "cells": 128, "mean_from_the_stack_with_no_layer": -0.126}, "r2SCAN": {"vacuum_step_hafnia_less_silica_eV": -1.348, "slab_gap_eV": 4.1, "highest_filled_state_shares": {"O": 0.94, "Si": 0.04, "Hf": 0.0, "Mg": 0.0, "Ca": 0.02}, "lowest_empty_state_shares": {"O": 0.4, "Si": 0.0, "Hf": 0.6, "Mg": 0.0, "Ca": 0.0}, "threshold_shift_V": 0.053, "largest_force_left_eV_per_angstrom": 0.117, "dopants": {"Ca": {"effective_coordination_number": 4.85, "oxygen_bond_angstrom": 2.367, "share_of_its_oxygens_on_Si": 0.83, "share_of_its_oxygens_on_Hf": 0.25}, "Mg": {"effective_coordination_number": 4.15, "oxygen_bond_angstrom": 2.015, "share_of_its_oxygens_on_Si": 0.53, "share_of_its_oxygens_on_Hf": 0.47}}, "Si_O_Si_bridges": 41, "oxygens_on_one_Si": 14, "O_O_bonds": 0}, "structure_from_the_learned_potentials": {"cell_angstrom": [10.5, 10.5, 28.0], "elements": "O O Si O O O O Si O O O Si O O O Si O Si Si O O O O O O O Si O Si Si O O O Si O O Si O Si O Si O O O O Si O O Si O Si O O O O Si O O Si O O Si Si O O Si Si O Si Si O O O O Hf O O O O O O O O O Hf Hf O Hf Hf O O Hf O Hf O O O Hf O Hf Hf O O O O O O Hf Hf O O O Hf Hf O O Hf O Hf O O Hf O O O Hf O O O O Hf Hf O Hf O O O Hf O O O O Hf Hf Mg O Mg O Mg Mg O O Ca Mg O Mg O O O Ca", "tags": "1000100110000110010010110010011010101111100110011111001110000100111100112212111222122212111221121121212122212211121212112222122111122211211121211111111111111111", "positions_angstrom": [[6.287, 8.956, 9.978], [10.329, 9.98, 5.494], [3.38, 1.358, 6.198], [6.757, 5.049, 8.391], [0.826, 9.38, 9.98], [6.169, 8.656, 5.694], [4.841, 9.188, 7.876], [2.726, 8.28, 13.814], [5.086, 4.918, 14.268], [3.032, 5.545, 5.269], [8.821, 7.913, 5.57], [7.364, 7.682, 6.238], [7.902, 3.769, 6.422], [8.403, 7.543, 10.469], [3.619, 1.938, 10.645], [0.332, 0.782, 6.313], [10.494, 8.426, 7.603], [4.329, 2.025, 9.186], [10.331, 9.633, 8.692], [9.469, 2.91, 8.418], [9.302, 4.04, 10.745], [4.723, 3.605, 9.018], [5.66, 5.488, 10.817], [5.379, 0.775, 9.342], [10.488, 4.592, 6.714], [1.016, 7.548, 5.304], [10.338, 3.333, 9.708], [3.54, 8.05, 5.932], [9.413, 3.357, 6.858], [4.666, 3.35, 14.487], [0.351, 3.391, 12.924], [0.295, 0.471, 7.916], [9.457, 6.718, 12.66], [10.304, 8.426, 5.972], [7.916, 4.985, 17.099], [1.853, 0.997, 5.877], [2.172, 8.642, 10.734], [8.642, 9.432, 12.315], [3.95, 1.508, 12.193], [7.699, 4.134, 12.74], [0.894, 2.109, 12.169], [9.912, 2.078, 5.99], [6.963, 6.157, 5.934], [6.863, 3.208, 10.312], [0.798, 4.598, 9.2], [3.625, 4.202, 6.035], [1.872, 6.428, 7.435], [2.122, 8.86, 12.396], [7.686, 8.491, 9.313], [3.564, 9.345, 10.163], [5.961, 4.439, 9.696], [0.721, 2.259, 10.523], [3.558, 1.579, 7.804], [3.666, 2.724, 5.346], [4.733, 0.178, 12.555], [4.953, 9.703, 9.396], [5.896, 2.624, 15.426], [4.324, 0.111, 5.73], [2.386, 6.914, 5.951], [5.187, 4.408, 6.403], [7.48, 7.823, 7.837], [9.005, 0.491, 12.608], [4.714, 9.126, 6.275], [2.556, 3.998, 7.259], [1.987, 7.104, 10.46], [8.343, 7.793, 12.161], [7.988, 3.225, 11.443], [4.301, 7.892, 13.724], [6.7, 4.818, 6.78], [1.29, 4.928, 7.671], [6.895, 7.535, 12.804], [8.769, 9.708, 9.126], [6.294, 5.902, 22.666], [1.044, 8.656, 20.906], [6.379, 3.745, 17.278], [1.036, 5.928, 20.714], [2.499, 9.367, 15.052], [2.786, 7.396, 18.587], [1.244, 4.984, 17.058], [4.548, 8.658, 20.894], [4.547, 0.683, 20.709], [6.294, 0.652, 22.662], [8.49, 0.872, 14.095], [2.792, 5.903, 22.66], [9.797, 9.776, 21.203], [8.042, 1.939, 22.299], [2.794, 4.88, 19.111], [8.043, 7.188, 22.296], [1.056, 1.129, 18.515], [2.936, 2.064, 18.354], [9.795, 7.399, 18.917], [4.544, 1.941, 22.293], [4.543, 3.406, 20.904], [4.467, 0.832, 18.669], [6.183, 7.29, 18.686], [9.794, 8.341, 22.731], [8.05, 7.815, 17.076], [8.127, 1.094, 18.639], [6.292, 8.343, 22.718], [4.455, 6.129, 18.556], [4.544, 7.193, 22.288], [9.794, 2.161, 18.82], [6.292, 3.093, 22.727], [6.152, 2.033, 18.386], [1.04, 3.404, 20.903], [9.791, 5.899, 22.666], [8.05, 8.653, 20.906], [7.234, 0.99, 15.504], [9.789, 4.523, 21.196], [9.791, 3.091, 22.724], [4.59, 4.742, 17.062], [9.822, 4.863, 18.904], [8.011, 6.299, 18.607], [2.79, 4.524, 21.196], [0.971, 10.185, 17.091], [2.797, 8.342, 22.717], [2.706, 8.898, 17.148], [9.797, 0.65, 22.675], [9.877, 3.786, 17.059], [2.2, 6.832, 14.427], [2.791, 3.092, 22.723], [2.797, 9.775, 21.192], [8.05, 0.677, 20.718], [4.545, 5.928, 20.711], [0.832, 7.624, 16.888], [1.042, 1.939, 22.295], [2.798, 0.651, 22.66], [4.514, 7.544, 16.729], [9.729, 10.114, 19.074], [6.318, 10.007, 18.973], [6.182, 8.809, 17.221], [6.294, 4.524, 21.198], [8.04, 3.399, 20.903], [1.041, 7.19, 22.295], [6.288, 4.766, 19.082], [8.133, 2.431, 16.838], [8.041, 5.927, 20.714], [1.088, 6.205, 18.632], [6.332, 9.734, 15.267], [4.426, 10.11, 17.111], [1.039, 0.681, 20.714], [2.726, 10.061, 19.027], [6.3, 9.776, 21.192], [9.77, 8.836, 17.514], [2.734, 3.646, 17.147], [2.369, 1.625, 12.743], [5.683, 9.143, 13.353], [3.304, 2.997, 15.292], [4.172, 6.427, 15.058], [6.156, 5.584, 12.654], [9.893, 4.784, 15.316], [4.705, 2.732, 12.985], [1.799, 1.18, 15.013], [9.472, 4.724, 13.442], [8.158, 10.373, 17.016], [0.807, 6.115, 15.5], [0.84, 2.367, 16.805], [0.102, 0.731, 12.634], [8.375, 1.646, 11.646], [0.038, 6.334, 10.667]]}, "structure_after_r2SCAN": {"cell_angstrom": [10.5, 10.5, 28.0], "elements": "O O Si O O O O Si O O O Si O O O Si O Si Si O O O O O O O Si O Si Si O O O Si O O Si O Si O Si O O O O Si O O Si O Si O O O O Si O O Si O O Si Si O O Si Si O Si Si O O O O Hf O O O O O O O O O Hf Hf O Hf Hf O O Hf O Hf O O O Hf O Hf Hf O O O O O O Hf Hf O O O Hf Hf O O Hf O Hf O O Hf O O O Hf O O O O Hf Hf O Hf O O O Hf O O O O Hf Hf Mg O Mg O Mg Mg O O Ca Mg O Mg O O O Ca", "tags": "1000100110000110010010110010011010101111100110011111001110000100111100112212111222122212111221121121212122212211121212112222122111122211211121211111111111111111", "positions_angstrom": [[6.28, 9.008, 9.967], [10.329, 9.98, 5.494], [3.38, 1.358, 6.198], [6.757, 5.049, 8.391], [0.796, 9.342, 9.959], [6.169, 8.656, 5.694], [4.841, 9.188, 7.876], [2.577, 8.631, 13.742], [4.829, 5.239, 14.05], [3.032, 5.545, 5.269], [8.821, 7.913, 5.57], [7.364, 7.682, 6.238], [7.902, 3.769, 6.422], [8.358, 7.586, 10.45], [3.496, 1.972, 10.548], [0.332, 0.782, 6.313], [10.494, 8.426, 7.603], [4.316, 2.046, 9.164], [10.331, 9.633, 8.692], [9.469, 2.91, 8.418], [9.27, 4.118, 10.757], [4.723, 3.605, 9.018], [5.611, 5.574, 10.748], [5.386, 0.821, 9.335], [10.488, 4.592, 6.714], [1.016, 7.548, 5.304], [10.292, 3.406, 9.703], [3.54, 8.05, 5.932], [9.413, 3.357, 6.858], [4.328, 3.705, 14.282], [0.263, 3.303, 12.988], [0.295, 0.471, 7.916], [9.453, 6.841, 12.596], [10.304, 8.426, 5.972], [7.511, 5.595, 16.815], [1.853, 0.997, 5.877], [2.188, 8.709, 10.7], [8.527, 9.515, 12.292], [3.85, 1.645, 12.106], [7.609, 4.157, 12.701], [0.812, 2.091, 12.107], [9.912, 2.078, 5.99], [6.963, 6.157, 5.934], [6.819, 3.256, 10.278], [0.764, 4.659, 9.2], [3.625, 4.202, 6.035], [1.872, 6.428, 7.435], [2.034, 9.099, 12.281], [7.664, 8.531, 9.289], [3.554, 9.424, 10.119], [5.922, 4.484, 9.674], [0.662, 2.312, 10.489], [3.558, 1.579, 7.804], [3.666, 2.724, 5.346], [4.776, 0.409, 12.428], [4.952, 9.754, 9.375], [5.498, 3.014, 15.274], [4.324, 0.111, 5.73], [2.386, 6.914, 5.951], [5.187, 4.408, 6.403], [7.48, 7.823, 7.837], [8.908, 0.572, 12.547], [4.714, 9.126, 6.275], [2.556, 3.998, 7.259], [2.06, 7.155, 10.496], [8.28, 7.871, 12.128], [7.932, 3.272, 11.399], [4.147, 8.23, 13.7], [6.7, 4.818, 6.78], [1.29, 4.928, 7.671], [6.833, 7.62, 12.772], [8.763, 9.729, 9.101], [5.87, 6.595, 22.382], [0.62, 9.349, 20.621], [5.984, 4.347, 16.984], [0.612, 6.621, 20.43], [2.232, 9.805, 14.85], [2.357, 8.03, 18.346], [0.811, 5.598, 16.816], [4.124, 9.351, 20.609], [4.123, 1.376, 20.424], [5.87, 1.345, 22.377], [8.369, 1.072, 13.987], [2.368, 6.596, 22.376], [9.373, 10.469, 20.919], [7.618, 2.632, 22.014], [2.397, 5.527, 18.82], [7.619, 7.881, 22.011], [0.658, 1.742, 18.252], [2.542, 2.705, 18.088], [9.381, 8.058, 18.662], [4.12, 2.634, 22.008], [4.119, 4.099, 20.619], [4.074, 1.487, 18.383], [5.796, 7.932, 18.481], [9.37, 9.034, 22.446], [7.642, 8.432, 16.819], [7.724, 1.757, 18.372], [5.868, 9.036, 22.433], [4.055, 6.761, 18.288], [4.12, 7.886, 22.003], [9.391, 2.818, 18.558], [5.868, 3.786, 22.443], [5.761, 2.703, 18.175], [0.616, 4.096, 20.618], [9.367, 6.592, 22.382], [7.626, 9.346, 20.621], [6.947, 1.475, 15.215], [9.365, 5.216, 20.911], [9.367, 3.784, 22.439], [4.19, 5.4, 16.722], [9.388, 5.522, 18.653], [7.605, 6.931, 18.32], [2.366, 5.217, 20.911], [0.601, 10.805, 16.797], [2.373, 9.035, 22.432], [2.325, 9.489, 16.903], [9.373, 1.343, 22.39], [9.473, 4.368, 16.848], [1.993, 7.218, 14.366], [2.367, 3.785, 22.438], [2.373, 10.468, 20.907], [7.626, 1.37, 20.433], [4.121, 6.621, 20.426], [0.394, 8.229, 16.604], [0.618, 2.632, 22.01], [2.374, 1.344, 22.375], [4.135, 8.133, 16.562], [9.352, 10.779, 18.791], [5.907, 10.673, 18.709], [5.76, 9.413, 17.012], [5.87, 5.217, 20.913], [7.616, 4.092, 20.619], [0.617, 7.883, 22.01], [5.851, 5.408, 18.774], [7.735, 3.027, 16.557], [7.617, 6.62, 20.429], [0.664, 6.852, 18.347], [6.042, 10.227, 15.068], [4.033, 10.731, 16.845], [0.615, 1.374, 20.429], [2.322, 10.722, 18.757], [5.876, 10.468, 20.908], [9.36, 9.46, 17.249], [2.311, 4.267, 16.871], [2.283, 1.644, 12.666], [5.608, 9.346, 13.251], [2.93, 3.494, 15.059], [3.918, 6.715, 14.984], [6.07, 5.724, 12.574], [9.552, 5.217, 15.067], [4.461, 2.978, 12.839], [1.403, 1.72, 14.885], [9.421, 4.792, 13.241], [7.787, 10.991, 16.787], [0.359, 6.691, 15.208], [0.458, 2.976, 16.579], [0.012, 0.721, 12.551], [8.338, 1.696, 11.522], [0.053, 6.534, 10.557]]}, "run_times": ["melt and quench of 2 cells with the learned potential PET-MAD, 64 runs (160 atoms): 2,763 to 6,867 s each on 4 vCPUs (AMD EPYC).", "r²SCAN relaxation, 128 runs (160 atoms): 96 to 1,149 s each on 16 vCPUs (AMD EPYC, Intel Xeon).", "HSE06 single point, 4 runs (160 atoms): 396 to 776 s each on 16 vCPUs (AMD EPYC, Intel Xeon)."]}